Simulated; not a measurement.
{"formula": "BaMn2P2", "space_group": "I4/mmm", "property": "the elastic constants, and the bulk, shear and Young's moduli", "method": {"name": "small strains, starting from the crystal as relaxed in optB88-vdW", "program": "VASP 6.6.1", "run_in": "optB88-vdW", "as_run": ["VASP strained the relaxed crystal, in optB88-vdW."], "in_general": "The cell is strained slightly along each independent direction, its atoms are relaxed, and the elastic constants are read from the stresses, in the ground state's own method and magnetic order. The moduli are Hill's means for a dense polycrystal at 0 K. They say how a perfect crystal gives at first, and nothing of when it yields or breaks. Our DFT code, VASP or ABINIT gives the forces and stresses, and our own scripts fit the constants to them. Outside our DFT code they also relax the atoms, and they correct VASP's stress for its cutoff."}, "notes": ["VASP strained the relaxed crystal, in optB88-vdW."], "values": {"bulk_modulus_in_GPa": 57, "shear_modulus_in_GPa": 39, "Young's_modulus_in_GPa": 95}, "structure": {"cell": {"a": 3.941, "c": 12.818}, "sites": [["Ba", "2a", 0, 0, 0], ["Mn", "4d", 0, 0.5, 0.25], ["P", "4e", 0, 0, 0.3519]], "relaxed_in": "optB88-vdW", "starting_structure": "a measured one from the Crystallography Open Database"}, "notes_on_the_results": {"notes": ["Elastic constants in GPa (atoms relaxed under strains of about 2%, x along a and y in the plane of a and b): C₁₁ = 119, C₁₂ = 24.7, C₁₃ = 34.2, C₃₃ = 90.7, C₄₄ = 36.3, C₆₆ = 47.0.", "A polycrystal, by Hill's mean: bulk modulus 57.0 GPa, shear modulus 39.1 GPa, Young's modulus 95.4 GPa, Poisson's ratio 0.22."]}, "run_times": {"this_calculation": ["The learned potential PET-OMat, finite-difference Hessian to precondition DFT's relaxation, 5 runs (5 atoms): 10 to 11 s each on 4 vCPUs (AMD EPYC), summing to 52 s.", "VASP, optB88-vdW relaxation in a fixed cell for the elastic constants, 5 runs (5 atoms, 17×17×17 k-mesh, spin-polarised): from 11 min (3 steps) to 2.8 h (4 steps) on 16 vCPUs, summing to 6.7 h.", "Together these used 108 vCPU-hours."]}}